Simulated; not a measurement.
{"formula": "BaSr4Fe5O15", "space_group": "Cmmm", "property": "band gap", "method": {"name": "HSE06, without phonons or spin–orbit coupling", "program": "dft", "known_error": "In our tests HSE06 and r²SCAN disagreed on which magnets are half-metals, as on Co₂MnSi and Co₂FeSi, and we have no test of one spin's gap against measurement."}, "notes": ["HSE06 exaggerates a metal's splitting of the spins, and can make a half-metal of one that really has no such gap, or no moments.", "The calculation keeps the crystal's symmetry, so it could miss a gap that needs orbitals or charges to order, or atoms to pair.", "The remaining notes are on the crystal's structure and ground state.", "r²SCAN+U can choose the wrong magnetic order, or give one to a crystal that really has none."], "caution": "The crystal's structure or ground state is in some doubt; see the notes after the results.", "structure": {"cell": {"a": 5.481, "b": 27.391, "c": 3.87}, "sites": [["Ba", "2a", 0, 0, 0], ["Sr", "4i", 0, 0.2005, 0], ["Sr", "4i", 0, 0.3989, 0], ["Fe", "2c", 0.5, 0, 0.5], ["Fe", "4j", 0, 0.1014, 0.5], ["Fe", "4j", 0, 0.2996, 0.5], ["O", "2b", 0.5, 0, 0], ["O", "4f", 0.25, 0.25, 0.5], ["O", "4i", 0, 0.1028, 0], ["O", "4i", 0, 0.2995, 0], ["O", "8q", 0.2453, 0.4478, 0.5], ["O", "8q", 0.2497, 0.3489, 0.5]], "relaxed_in": "r²SCAN+U (U = 2.5 eV on Fe)", "starting_structure": "a calculated one from the Materials Project"}, "values": {"band_gap_eV": 0.0, "gap_of_one_spin_eV": 1.84, "sizes_of_the_largest_moments_within_atomic_spheres_μB": {"Fe": 3.62}}, "ground_state": {"method": "r²SCAN+U", "program": "dft", "energy_above_hull_meV_per_atom": 12, "band_gap_eV": 0.0, "magnetic_order": "ferromagnetic"}, "notes_on_the_results": {"notes": ["It is a half-metal in HSE06: the minority spin has a gap of 1.84 eV, with the Fermi level about 0.6 eV above the gap's lower edge.", "In r²SCAN+U it is a half-metal too.", "The remaining notes are on the crystal's structure and ground state.", "The crystal's relaxation began in space group Immm with 50 atoms in the primitive cell, and ended within 0.03 Å of the higher symmetry of space group Cmmm.", "The crystal comes out as a metal with its U, which suits insulators: a U favours moments, and an order of charges or orbitals that would open a gap can be missed."]}, "run_times": {"this_property": ["HSE06 single point with band energies, 2 runs (25 atoms, 50 k-points, bands at 12 k-points, spin-polarised): 2.4 to 3.4 min each on 16 vCPUs (AMD EPYC).", "PBEsol+U single point, 6 runs (25 atoms, 12 k-points, spin-polarised): 9 to 19 s each on 4 vCPUs (AMD EPYC), summing to 85 s.", "PBEsol+U search for the lowest filling of the orbitals (25 atoms, 12 k-points, spin-polarised, light settings): 2.3 min on 4 vCPUs (AMD EPYC).", "Together these used 1.8 vCPU-hours."]}}